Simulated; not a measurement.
{"formula": "Ag2WO4", "space_group": "Fd-3m", "property": "relaxed structure and ground state", "method": {"name": "PBEsol", "program": "dft", "in_general": "The crystal is relaxed with density functional theory in a plane-wave PAW code, using PBEsol, a GGA functional, with spin. DFT starts from a learned potential's guess (PET-MAD or PET-OMat) where that lies near the starting structure, and from the starting structure too where the guess goes far. A few collinear magnetic orders are tried wherever a moment survives, and the relaxation keeps the starting symmetry unless such an order lowers it. All this is at 0 K, for perfectly ordered crystals, without zero-point energy, spin–orbit coupling, a Hubbard U or long-range dispersion forces."}, "structure": {"origin_choice": 2, "cell": {"a": 9.269}, "sites": [["Ag", "16c", 0, 0, 0], ["W", "8b", 0.375, 0.375, 0.375], ["O", "32e", 0.2635, 0.2635, 0.2635]], "relaxed_in": "PBEsol", "starting_structure": "a calculated one from the Open Quantum Materials Database", "before_relaxation": {"space_group": "Fd-3m", "origin_choice": 2, "cell": {"a": 9.34}, "sites": [["Ag", "16c", 0, 0, 0], ["W", "8b", 0.375, 0.375, 0.375], ["O", "32e", 0.2635, 0.2635, 0.2635]]}}, "values": {"volume_Å3_per_atom": 14.22, "density_g_per_cm3": 7.73, "formation_energy_eV_per_atom": -1.206, "band_gap_eV": 1.48, "least_direct_gap_eV": 1.48, "magnetic_order": "none"}, "notes_on_the_results": {"notes": ["Relaxed Ag₂WO₄: space group Fd-3m, 14 atoms in the primitive cell, 14.22 Å³ per atom, 7.73 g/cm³", "Neighbours: Ag has 6 O at 2.45 Å [AgO₆ octahedron, angles 84 to 96°]. W has 4 O at 1.79 Å [WO₄ tetrahedron]. O has 1 W at 1.79 Å and 3 Ag at 2.45 Å. The shortest Ag–Ag distance is 3.28 Å and Ag–W 3.84 Å.", "Formation energy: −1.206 eV per atom, from fcc Ag (space group Fm-3m), bcc W (space group Im-3m) and O₂ molecules.", "Magnetism: no moments survive from a start with parallel spins.", "Band gap (PBEsol): 1.48 eV, direct, at Γ."]}, "run_times": {"this_calculation": ["The learned potential PET-MAD, first guess at the structure, which DFT may not use (14 atoms): 17 s on 4 vCPUs (AMD EPYC).", "PBEsol single point, 2 runs (14 atoms): 6 s (6×6×6 k-mesh) and 9 s (4×4×4 k-mesh, spin-polarised) on 4 vCPUs (AMD EPYC).", "PBEsol relaxation (14 atoms, 4×4×4 k-mesh, 5 steps): 8 s on 4 vCPUs (AMD EPYC).", "PBEsol single point with band energies, 2 runs (14 atoms, 4×4×4 k-mesh): 5 s (bands at 2 k-points) and 8 s (bands at 32 k-points) on 4 vCPUs (AMD EPYC).", "Together these used 3.5 vCPU-minutes."]}}